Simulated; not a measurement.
{"formula": "Ca4SnS5", "space_group": "I4/mmm", "property": "electric field gradients and quadrupole couplings", "method": {"name": "r²SCAN", "program": "dft", "known_error": "In our tests on 74 crystals, 83 quadrupole couplings of various elements lay typically 10% from the measured ones, and within 25% four times in five, though small ones can be far off."}, "notes": ["The gradients are for atoms at rest. Vzz is the tensor's principal value of largest size. A coupling is the size of eQVzz/h, for the isotope's tabulated quadrupole moment Q (Stone, IAEA, INDC(NDS)-0833, 2021). A site's number counts its element's sites in the structure's order.", "Spin–orbit coupling is left out, which can move the gradients at and beside Sn. In our tests it moved some heavy elements' by next to nothing, and Bi's in Bi₂Se₃ by over half."], "values": {"sites": {"Ca1": {"Vzz_1e21_V_per_m2": -0.154, "asymmetry": 0.0, "isotope": "43Ca", "quadrupole_coupling_size_MHz": 0.152, "highest_NQR_line_MHz": 0.033}, "Ca2": {"Vzz_1e21_V_per_m2": 0.198, "asymmetry": 0.0, "isotope": "43Ca", "quadrupole_coupling_size_MHz": 0.196, "highest_NQR_line_MHz": 0.042}, "Sn": {"Vzz_1e21_V_per_m2": 5.98, "asymmetry": 0.0}, "S1": {"Vzz_1e21_V_per_m2": -6.38, "asymmetry": 0.0, "Vzz_axis": "along c (towards a neighbouring Ca)", "isotope": "33S", "quadrupole_coupling_size_MHz": 10.7, "highest_NQR_line_MHz": 5.35}, "S2": {"Vzz_1e21_V_per_m2": 2.78, "asymmetry": 0.0, "Vzz_axis": "along c (along its bonds to Ca and Sn)", "isotope": "33S", "quadrupole_coupling_size_MHz": 4.67, "highest_NQR_line_MHz": 2.34}, "S3": {"Vzz_1e21_V_per_m2": -0.05, "asymmetry": 0.0, "Vzz_axis": "along c (towards a neighbouring Ca)", "isotope": "33S", "quadrupole_coupling_size_MHz": 0.085, "highest_NQR_line_MHz": 0.042}}}, "structure": {"cell": {"a": 4.046, "c": 28.675}, "sites": [["Ca", "4e", 0, 0, 0.2008], ["Ca", "4e", 0, 0, 0.3995], ["Sn", "2a", 0, 0, 0], ["S", "2b", 0, 0, 0.5], ["S", "4e", 0, 0, 0.1016], ["S", "4e", 0, 0, 0.2998]], "relaxed_in": "r²SCAN", "starting_structure": "a calculated one, made by putting other elements into a structure from the Materials Project or the Crystallography Open Database and relaxing it with the learned potential PET-OMat"}, "ground_state": {"method": "r²SCAN", "program": "dft", "energy_above_hull_meV_per_atom": 28, "magnetic_order": "none"}, "notes_on_the_results": {"notes": ["By Löwdin's projections, S1's p orbital along the axis of Vzz holds 1.72 electrons, and the two across it 1.51 each on average; S2's p orbital along the axis of Vzz holds 1.58 electrons, and the two across it 1.68 each on average; S3's p orbital along the axis of Vzz holds 1.66 electrons, and the two across it 1.66 each on average. These counts move charge from anions to cations, so they compare only between sites with like neighbours, and to about 0.03 electron. In our tests such counts followed large changes of a gradient, but not always those of about 10%.", "The remaining notes are on the crystal's structure and ground state.", "At its size, the gap in r²SCAN is typically 20 to 40% too narrow, by our tests, and can be under half the real one."]}, "run_times": {"this_property": ["r²SCAN single point with electric field gradients (10 atoms, 243 k-points): 7 s on 4 vCPUs (AMD EPYC).", "r²SCAN single point (10 atoms, 243 k-points): 11 s on 4 vCPUs (AMD EPYC).", "Together these used 72 vCPU-seconds."]}}